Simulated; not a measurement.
{"step": "Zn(C2H5)2Cl* → Zn(C2H5)2* + Cl*", "face": "Cu(111)", "about": "Part of a network of reactions for the thermal atomic layer deposition of Cu on itself. The slab was cut from the crystal at rev-vdW-DF2's lattice (a = 3.608 Å), and is 6.2 Å thick, with its lowest 50% of atoms held. In rev-vdW-DF2's tests of this slab with Cl, CO and an adatom, a finer k-mesh than the energies' moved an energy of adsorption by up to 0.02 eV (1.4%), a wider cell (where the site was the same) by 0.03 eV (2.2%), and more held layers by 0.04 eV (3.0%), where the percentages are of those energies' mean size.", "method": "Plane-wave PAW DFT in our DFT code. rev-vdW-DF2 made the structures and vibrations, from starts that learned potentials proposed, and r²SCAN+rVV10, optB88-vdW and RPBE are single points on those structures. optB88-vdW is close kin to rev-vdW-DF2, so their agreement shows little, and RPBE has no dispersion, so it binds large fragments too weakly. A star marks what is adsorbed. Each fragment is alone in its cell on a clean face, where a film that grows is crowded and rough. Energies are electronic, with no zero-point energy unless they say so. The slab is Cu64, with its lowest 32 atoms held, in a cell of 0.90 nm² by 27.5 Å, with a dipole correction. Its k-mesh is 2×2 shifted for structures and 4×4 shifted for energies, which are extrapolated from a Gaussian smearing of 0.2 eV. Each energy had a search for lower electronic states. rev-vdW-DF2's also tested for a magnet, and the other methods have spin only where it found one. Wavenumbers are with the slab held still, so by the reduced mass the stretch of a bond to one of its atoms is too low, by up to about half where that atom is much the lighter. Reactants and products are each at their lowest found, and apart, from runs that aren't among those timed here. For a metal complex that any cycle doses, a whole silane, H2, O2, O3 and N2O, that is only among the forms in which it lands from the gas. Atoms count as bonded within 1.22 times the sum of their covalent radii plus 0.1 Å, and hollows of different stacking aren't told apart.", "search": "The learned potential PET-MAD began 18 scans and 40 guesses with the bonds half made, and refined the lowest, which it also tried at 24 other places. Another learned potential climbed from 32 copies of the lowest tops. DFT tried 2 of the lowest paths, and a lower one may exist. Moves between sites and conformers are taken to be faster than the step. One calculator jumped between all these structures, which is the likely cause of any warning on its trajectory's energy.", "known_errors": ["Against 15 barriers of small molecules on Ru, Rh, Ir and NiAl, derived from measurements (three are those of functionals that match molecular beams, one of them RPBE), the mean absolute error was 0.41 eV (46% of the mean size) in rev-vdW-DF2, 0.50 (55%) in r²SCAN+rVV10, 0.35 (39%) in optB88-vdW and 0.16 (18%) in RPBE. On average rev-vdW-DF2 put the 7 from the gas 0.56 eV (77%) too low, the 5 splittings on the surface 0.29 eV (31%) too low and the 3 recombinations 0.28 eV (22%) too high. In rev-vdW-DF2, 29 differences between them of over 0.2 eV (0.87 on average) were 58% off, and 86% had the right sign. So rev-vdW-DF2 missed our pass mark (0.2 eV and 25%, with differences under 50% off and 85% right in sign). RPBE met it. Trends between faces are barely tested. No measured case had a halogen, a precursor or a large ligand, or was on Mo or a silicide.", "In all 26 whole reactions that were checked against tabulated enthalpies (of metal halides, carbonyls and RuO₄), all four methods put the way from the gaseous precursor to the film too far uphill, by a mean 1.6 to 1.9 eV a molecule (47% to 57% of the mean size). Their spread doesn't show this error, and how it's shared among the steps is unknown.", "A random 162 steps were searched again on PET-MAD alone, about three times as hard and from another seed. In rev-vdW-DF2 its top was over 0.1 eV lower (about 14% of a typical barrier) in 24, and that much higher in 11. Only 10 of the lower ones were converged saddles that lead to the products, and those were at most 0.5 eV lower.", "As a test of the program alone, VASP made r²SCAN+rVV10 single points on the same structures for 1099 steps of smaller fragments without spin. Its barriers differed from our DFT code's by a mean 0.004 eV (0.6% of their mean size), and by at most 0.03."], "outcome": "On the lowest proposed path DFT found no saddle, and its start relaxed straight to the products. The top is no stationary point: DFT relaxed it with its reacting coordinates held where PET-MAD's path was highest, and with springs on any other bond within the adsorbate that was about to part. Its distances from the slab were held too, as a first relaxation slid away from that point or was otherwise unsound.", "in_rev-vdW-DF2": {"apart": {"Cl*": "Cl to 3 Cu"}, "along_the_path": {"top": {"eV_against_the_top_on_the_structures_mesh": 0.0, "parting_Zn1–Cl16_Å": 2.8, "bonded": "Cl to 3 Cu"}, "after": {"eV_against_the_top_on_the_structures_mesh": -0.5, "parting_Zn1–Cl16_Å": 3.68, "bonded": "Zn to 3 Cu; Cl to 3 Cu"}}, "at_the_top": {"bonds_to_the_slab_Å": {"Cl16–Cu(s)": [2.38, 2.44, 2.55]}, "own_bonds_Å": {"Zn1–C2": 1.95, "C2–C5": 1.53, "Zn1–C9": 1.98, "C9–C12": 1.53}, "bader_charge_e": -0.49, "bader_charges_e": {"Zn1": 0.75, "C2": -0.28, "C5": 0.05, "C9": -0.34, "C12": 0.03, "Cl16": -0.55}, "work_function_eV": {"clean": 5.02, "with_it": 4.67}, "d_band_centre_of_the_bonded_atoms_when_clean_eV": -2.44, "largest_move_of_a_slab_atom_Å": 0.09, "wavenumbers_cm-1": "10i 11 24 32 59 68 73 79 97 116 130 187 195 202 243 280 463 549 600 697 832 880 915 940 995 1005 1049 1164 1170 1219 1353 1361 1364 1405 1427 1436 1446 1452 2650 2860 2868 2921 2926 2955 2956 2978 2996 2999", "structure_Å": "Zn1 0.00 0.00 3.75; C2 1.17 0.33 5.29; H3 0.49 0.50 6.14; H4 1.68 -0.63 5.50; C5 2.19 1.47 5.17; H6 1.70 2.43 4.96; H7 2.77 1.58 6.10; H8 2.90 1.29 4.35; C9 -1.39 -0.74 2.55; H10 -0.71 -1.22 1.80; H11 -1.90 0.15 2.13; C12 -2.35 -1.75 3.16; H13 -2.89 -1.31 4.03; H14 -3.13 -2.09 2.45; H15 -1.82 -2.64 3.52; Cl16 0.95 1.94 1.96; Cu(s) -0.32 1.35 0.03; Cu(s) 2.30 1.34 0.02; Cu(s) 0.98 3.59 0.03"}}, "notes": ["Zn(C2H5)2Cl* has no energy, as it relaxed to Zn(C2H5)* + C2H5* + Cl*.", "Zn(C2H5)2* has no energy, as it relaxed to Zn(C2H5)* + C2H5*."], "run_times": ["a search for a fragment's poses with the learned potential PET-MAD (80 atoms): 1,635 s on 16 vCPUs (Intel Xeon).", "a search for a step's saddles with the learned potential PET-MAD (80 atoms): 966 s on 16 vCPUs (Intel Xeon).", "rev-vdW-DF2 search for a saddle and its ends in our DFT code, with the learned potential PET-MAD choosing the steps, 3 runs (80 atoms): 593 to 3,096 s each on 16 vCPUs (AMD EPYC, Intel Xeon).", "rev-vdW-DF2 relaxation of a slab in our DFT code (64 atoms): 33 s on 16 vCPUs (AMD EPYC).", "rev-vdW-DF2 single point on a slab in our DFT code, with a search for lower electronic states, 3 runs (64 to 80 atoms): 21 to 641 s each on 16 vCPUs (AMD EPYC, Intel Xeon).", "r²SCAN+rVV10 single point on a slab in our DFT code, with a search for lower electronic states, 2 runs (64 to 80 atoms): 263 to 349 s each on 16 vCPUs (AMD EPYC, Intel Xeon).", "optB88-vdW single point on a slab in our DFT code, with a search for lower electronic states, 2 runs (64 to 80 atoms): 71 to 155 s each on 16 vCPUs (AMD EPYC, Intel Xeon).", "RPBE single point on a slab in our DFT code, with a search for lower electronic states, 2 runs (64 to 80 atoms): 87 to 98 s each on 16 vCPUs (Intel Xeon).", "searches for saddles and their ends with a learned potential, and not DFT (80 atoms): 26 s on one shared H100.", "rev-vdW-DF2 relaxation of a held top in our DFT code, with the learned potential PET-MAD choosing the steps (80 atoms): 354 s on 16 vCPUs (Intel Xeon).", "rev-vdW-DF2 force constants of an adsorbate by finite differences in our DFT code, 3 runs (80 atoms): 444 to 1,478 s each on 16 vCPUs (AMD EPYC, Intel Xeon)."]}